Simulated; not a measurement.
{"formula": "Ba2InF8", "space_group": "P-1", "property": "magnetic ground state among collinear orders", "method": {"name": "r²SCAN", "program": "dft", "known_error": "On insulators without a U in our tests, it told rightly whether a magnet has a net moment or is an antiferromagnet in 124 of 135, missed measured ordered moments by 0.4 μB on average, and gave an order to 9 of 22 that really have none. Its competing phases and elements may have used any of our builds. Put on one zero, their energies agreed within 0.13 meV per atom in nine of ten, but about one magnetic run in fifty ended in another state."}, "notes": ["The moments are spins alone, and a site's is that within a sphere whose radius is about 0.4 of its atom's shortest bond.", "A label such as F3 counts that element's sites, in the structure's order.", "Where the moments lie on non-metals, the gap in r²SCAN can be far narrower than a hybrid functional's."], "caution": "Some of these results are doubtful; see the notes after them.", "values": {"magnetic_order": "ferromagnetic", "kind_of_order_is_decided_in_this_method": false, "net_moment_μB_per_formula_unit": 1.0, "magnetisation_T": 0.067, "site_moments_μB": {"F3": 0.48}}, "structure": {"cell": {"a": 4.763, "b": 5.683, "c": 7.408, "alpha": 113.99, "beta": 106, "gamma": 89.5}, "sites": [["Ba", "2i", 0.2358, 0.3428, 0.7204], ["In", "1a", 0, 0, 0], ["F", "2i", -0.0079, 0.2271, 0.3061], ["F", "2i", 0.1988, 0.727, 0.0965], ["F", "2i", 0.3834, 0.8698, 0.5161], ["F", "2i", 0.3711, 0.241, 0.0633]], "relaxed_in": "r²SCAN", "starting_structure": "a calculated one from the Alexandria database"}, "ground_state": {"method": "r²SCAN", "program": "dft", "energy_above_hull_meV_per_atom": 70}, "notes_on_the_results": {"notes": ["The lowest orders that were compared lie within 1 meV per magnetic atom of each other, so in this method the crystal would order only below about 10 K, if at all, unless other pairs of spins couple more strongly.", "The crystal's relaxation moved far from the starting structure.", "The magnetic order is undecided, since the lowest states are too close to rank with confidence. One of them has opposed spins and no net moment, and the values are for another.", "This is the lowest state found from 22 collinear starts. With the full k-points, and relaxed only where that promised a gain, the best other state, in which the share of F3–F3 pairs that are opposed is none at 3.91 Å, all at 4.27 Å and none at 6.47 Å, lies within 0.1 meV per magnetic atom of it. The atoms that count as magnetic here are 1/4 of the F."]}}